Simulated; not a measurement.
{"formula": "MgAu2F8", "space_group": "P2_1/c", "property": "point defect", "of": {"defect": "interstitial F"}, "method": {"name": "HSE06 supercell at one k-point, with the atoms held where r²SCAN left them after a search in PBEsol, and corrected for its size", "program": "VASP 6.6.1, with our DFT code for the band gap and the permittivities, and pydefect 0.10.1 for the correction"}, "notes": ["Charges from +1 to −1 were calculated, in a supercell of 88 atoms whose images lie 11.1 Å apart. There, at one mean-value k-point, away from Γ, VASP relaxed nine defect structures with PBEsol, and then, with r²SCAN, the best at each charge that the defect held. A relaxation stops, often at its first step in the second functional, once it is predicted to gain under 4 meV more in the first or 8 meV in the second, and that gain is counted. One that runs out of steps may have up to 50 meV left. The size correction (after Kumagai and Oba) uses a static permittivity of 3.8 to 4.9 by axis.", "Each charge's spin was chosen at a k-point that splits degenerate levels, and in PBEsol unless another came close there, so a higher one may be the true one. Only its likeliest places were calculated, so a lower one may have been missed. Only the nearest neighbours are listed, so longer bonds may be left out.", "The remaining notes are on the crystal's structure and ground state.", "In our tests on compounds of Rh, Ir, Pd, Pt or Au with oxygen or a halogen, the gap in r²SCAN was typically 30 to 50% narrower than HSE06's, which may itself be too wide.", "With spin–orbit coupling a gap in r²SCAN is usually too narrow, so it needn't be nearer the real one than the gap without."], "caution": "Some of these results are doubtful; see the notes after them.", "structure": {"cell": {"a": 5.494, "b": 5.543, "c": 10.694, "beta": 109.55}, "sites": [["Mg", "2a", 0, 0, 0], ["Au", "4e", 0.3715, 0.206, 0.3363], ["F", "4e", 0.0739, 0.0986, 0.19], ["F", "4e", 0.1671, 0.2109, 0.4553], ["F", "4e", 0.3251, 0.6866, 0.521], ["F", "4e", 0.4287, 0.6974, 0.2788]], "relaxed_in": "r²SCAN", "starting_structure": "a measured one from the Crystallography Open Database"}, "values": {"host_band_gap_eV": 4.18, "stable_charges": [1, 0, -1], "transition_levels": [{"charges": "+1/0", "above_valence_band_eV": 0.94, "below_conduction_band_eV": 3.24}, {"charges": "0/-1", "above_valence_band_eV": 2.43, "below_conduction_band_eV": 1.75}]}, "ground_state": {"method": "r²SCAN", "program": "our DFT code", "energy_above_hull_meV_per_atom": 0, "magnetic_order": "none"}, "notes_on_the_results": {"notes": ["VASP then ran HSE06 on three of the defect's structures and on the perfect cell, with the atoms held. Those are the states that were stable in r²SCAN or might become so, and the hybrid hasn't tested any other charge. The valence-band top is the perfect cell's highest level, moved by r²SCAN's step from its k-point to the true top, and the gap of 4.2 eV is HSE06's by our DFT code. These values leave out spin–orbit coupling, which narrows the ground state's gap by 0.14 eV.", "As the Fermi level rises through the gap, the defect's charge goes from +1 to 0, then −1. (+1/0) lies 0.94 eV above the valence-band top and 3.24 eV below the conduction-band bottom. (0/−1) lies 2.43 eV above the valence-band top and 1.75 eV below the conduction-band bottom.", "Counting from the valence-band top, the study from r²SCAN's energies, in the same gap, has (+1/0) at 1.21 eV; (0/−1) at 2.48 eV.", "At a charge of −1, it has 1 Mg at 1.91 Å and 1 F at 2.32 Å, and one F atom has moved 0.8 Å away from it. At a charge of 0, with one unpaired electron and 86% of the atoms' spin on one F and one Au, it has 1 Au at 2.05 Å and 3 F at 2.41 to 2.49 Å, and one F atom has moved 0.9 Å away from it. At a charge of +1, it has 1 Au at 1.89 Å and 1 F at 2.30 Å, and one F atom has moved 0.7 Å away from it.", "At a charge of +1, HSE06 leaves a force of 1.1 eV/Å, net of any in the perfect cell, on an atom, so that state might gain up to some tenths of an eV by relaxing.", "HSE06 often makes so wide a gap too narrow, by a few tenths of an eV or, in the widest, by over 2 eV, so levels may lie further from one edge or both than is given, and one just inside the true gap may be missed.", "The remaining notes are on the crystal's structure and ground state.", "Learned potentials relaxed some other structures of this formula and put them higher, and DFT didn't calculate them, so one may still be lower."], "on_the_method": {"known_error": "This sort of defect wasn't checked systematically, but donors' levels deeper than 0.1 eV were 0.3 eV from measured ones on average, and anion vacancies' 0.5 eV."}}, "run_times": {"this_property": ["Our DFT code, r²SCAN single point (22 atoms, 36 k-points): 12 s on 4 vCPUs (AMD EPYC).", "Our DFT code, HSE06 single point with band energies (22 atoms, 36 k-points, bands at 4 k-points): 2.1 min on 16 vCPUs (AMD EPYC).", "Our DFT code, r²SCAN single point with band energies (22 atoms, 72 k-points, bands at 4 k-points): 19 s on 4 vCPUs (AMD EPYC).", "Our DFT code, r²SCAN DFPT Γ-point phonons, permittivity and Born charges with their ground state (22 atoms, 48 k-points, further k-points of its own for the field's response): 86 s on 16 vCPUs (AMD EPYC).", "pydefect, finite-size charge corrections, 11 runs: 2 to 3 s each on 4 vCPUs, summing to 23 s.", "Its runs, timed or not, include those on the perfect crystal, and the semilocal search for the defect's structures."]}}